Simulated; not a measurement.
{"material": "amorphous Zr₀.₇La₀.₃O₁.₁₃N₀.₄₈ on monolayer MoS₂", "family": "amorphous insulators on monolayer channels", "design": {"channel": "MoS2", "host": "Zr", "guest": "La", "share": 0.3, "nitrogen": 0.3}, "what": "one cell of amorphous Zr₀.₇La₀.₃O₁.₁₃N₀.₄₈", "formula": "La11Zr26N17O43", "method": "Quenched from the melt with the learned potential PET-MAD, which also gave the vibrations, and relaxed with its cell in r²SCAN (our DFT code). The gap with vibrations is from one snapshot, so its difference from the gap at rest is noisy. A gap is at Γ. It passes over one filled level for every 20 anions, and up to as many empty ones that are spread over fewer than ten atoms. The optical permittivity is from r²SCAN in VASP.", "check_against_measurements": {"summary": "This method failed its check, against 20 barriers for holes by photoemission on MoS₂ and WS₂ of one or more layers. A change of insulator was 1.31 eV off (root mean square), where 0.5 was allowed and predicting no change gives 1.28. The values were 1.0 eV off, and the worst, one each of TiO₂ and ZnO, 2.5 eV. Three changes of channel on silica were 0.95 eV off, against 0.57. Six conduction edges by internal photoemission were from 0.4 eV too low to 1.4 eV too high. These figures are from before hydrogen was tethered to the anions in the melt. The channel's gap, which the barrier for electrons subtracts, is unchecked, as are the density, the permittivity and the bonds.", "properties": {}}, "caveats": ["By our own rule, a cell is partly crystallised if its cations' strongest Bragg peak is over half a perfect crystal's. Glassy ones have 0.15 to 0.4 of it, and some lie between.", "The hybrid's gaps of these glasses can miss those of real films by about 2 eV either way. Silica's is 9.9 eV against a measured 8.9 (Afanas'ev and Stesmans, 2000)."], "quench_ps": 13.8, "partly_crystallised": false, "density_g_cm3": 5.631, "optical_permittivity_zz": 5.335, "gap_ev": {"r2scan": 2.924, "hse06": 3.708, "dielectric_dependent_pbe0": 3.966, "dielectric_dependent_pbe0_with_vibrations": 3.799}, "cations": {"La": {"anions_around": 6.727, "median_bond_angstrom": 2.523}, "Zr": {"anions_around": 5.846, "median_bond_angstrom": 2.127}}, "largest_force_left_ev_angstrom": 0.045, "structure_from_learned_potential": {"lattice_angstrom": [[11.235, 0.0, 0.0], [0.0, 11.235, 0.0], [0.0, 0.0, 11.235]], "sites_fractional": [["La", 0.0219, 0.8549, 0.3093], ["O", 0.519, 0.3208, 0.3485], ["N", 0.8385, 0.2727, 0.352], ["Zr", 0.6434, 0.9178, 0.3312], ["La", 0.3222, 0.4193, 0.3182], ["Zr", 0.6856, 0.0866, 0.0153], ["Zr", 0.5393, 0.3089, 0.8692], ["Zr", 0.6462, 0.6263, 0.7032], ["O", 0.3494, 0.1765, 0.4882], ["N", 0.9464, 0.7896, 0.4985], ["N", 0.8845, 0.7823, 0.946], ["Zr", 0.8111, 0.8965, 0.5665], ["N", 0.0316, 0.6298, 0.6777], ["O", 0.5393, 0.2112, 0.0617], ["N", 0.8045, 0.7452, 0.7005], ["Zr", 0.3964, 0.642, 0.8078], ["Zr", 0.439, 0.6328, 0.1592], ["O", 0.4671, 0.9546, 0.3651], ["La", 0.3817, 0.8325, 0.54], ["Zr", 0.6371, 0.5532, 0.9683], ["N", 0.5804, 0.7508, 0.8436], ["O", 0.2048, 0.9742, 0.5849], ["O", 0.6418, 0.8177, 0.4856], ["N", 0.6167, 0.1219, 0.4996], ["Zr", 0.9231, 0.6459, 0.8312], ["La", 0.1549, 0.6663, 0.0529], ["O", 0.8008, 0.5582, 0.0803], ["O", 0.8112, 0.9764, 0.394], ["Zr", 0.4951, 0.837, 0.9961], ["La", 0.0013, 0.9904, 0.9918], ["La", 0.1764, 0.3461, 0.8936], ["O", 0.8219, 0.0271, 0.9059], ["Zr", 0.9868, 0.3194, 0.4435], ["O", 0.2632, 0.3359, 0.1122], ["La", 0.2758, 0.0261, 0.8057], ["La", 0.8837, 0.3693, 0.958], ["O", 0.1914, 0.7353, 0.5011], ["Zr", 0.9054, 0.5192, 0.2328], ["O", 0.1769, 0.2133, 0.7145], ["N", 0.3208, 0.1233, 0.2413], ["Zr", 0.7901, 0.7665, 0.1062], ["O", 0.7328, 0.5102, 0.3052], ["O", 0.9682, 0.6835, 0.1949], ["O", 0.608, 0.6922, 0.0821], ["O", 0.5509, 0.2789, 0.6819], ["Zr", 0.2031, 0.1036, 0.4139], ["Zr", 0.9974, 0.1694, 0.6806], ["O", 0.7127, 0.7592, 0.2797], ["O", 0.2687, 0.5874, 0.2031], ["N", 0.9969, 0.3864, 0.1463], ["O", 0.2626, 0.4606, 0.5131], ["O", 0.7805, 0.5388, 0.8337], ["Zr", 0.3631, 0.1752, 0.0585], ["O", 0.4805, 0.5987, 0.3422], ["Zr", 0.7414, 0.8645, 0.8456], ["Zr", 0.6416, 0.6363, 0.4016], ["N", 0.3672, 0.6836, 0.9867], ["N", 0.7226, 0.5546, 0.5468], ["O", 0.6215, 0.1418, 0.8529], ["O", 0.0298, 0.0964, 0.2513], ["N", 0.3667, 0.2525, 0.8778], ["O", 0.8161, 0.185, 0.1003], ["O", 0.9466, 0.9915, 0.6438], ["O", 0.0374, 0.533, 0.923], ["O", 0.5179, 0.4796, 0.1041], ["Zr", 0.9045, 0.6236, 0.5489], ["O", 0.4477, 0.8176, 0.1827], ["La", 0.344, 0.3237, 0.6437], ["La", 0.653, 0.3439, 0.191], ["O", 0.988, 0.2318, 0.8525], ["Zr", 0.1139, 0.2471, 0.1712], ["N", 0.3791, 0.9895, 0.0134], ["Zr", 0.3133, 0.9397, 0.1962], ["O", 0.7054, 0.9688, 0.6994], ["O", 0.6503, 0.084, 0.2426], ["O", 0.1555, 0.2898, 0.3462], ["Zr", 0.4896, 0.1415, 0.3737], ["O", 0.4876, 0.6602, 0.6236], ["O", 0.2779, 0.4968, 0.7621], ["Zr", 0.0932, 0.8494, 0.6399], ["O", 0.9712, 0.5083, 0.4133], ["O", 0.8754, 0.9225, 0.1645], ["N", 0.5369, 0.4991, 0.8201], ["O", 0.1581, 0.8638, 0.126], ["N", 0.6645, 0.9068, 0.0282], ["N", 0.903, 0.3062, 0.6051], ["La", 0.7031, 0.3299, 0.5226], ["O", 0.1575, 0.1502, 0.0167], ["N", 0.2709, 0.7485, 0.7185], ["Zr", 0.5782, 0.0902, 0.6745], ["O", 0.6818, 0.3689, 0.9767], ["O", 0.4356, 0.9909, 0.6816], ["Zr", 0.2017, 0.6004, 0.6196], ["O", 0.0572, 0.1574, 0.5015], ["O", 0.1005, 0.9196, 0.8163], ["Zr", 0.8463, 0.1128, 0.2691], ["O", 0.2116, 0.9355, 0.3523]]}, "structure_after_r2scan": {"lattice_angstrom": [[11.183, 0.034, -0.134], [0.034, 11.072, -0.075], [-0.134, -0.075, 11.495]], "sites_fractional": [["La", 0.0269, 0.8479, 0.3156], ["O", 0.5222, 0.3207, 0.3483], ["N", 0.8351, 0.2659, 0.3557], ["Zr", 0.6314, 0.9073, 0.3122], ["La", 0.3259, 0.429, 0.3255], ["Zr", 0.6886, 0.0875, 0.0101], ["Zr", 0.5354, 0.3048, 0.8707], ["Zr", 0.6419, 0.6218, 0.7044], ["O", 0.3492, 0.1802, 0.4827], ["N", 0.9379, 0.7903, 0.5016], ["N", 0.8895, 0.7794, 0.9448], ["Zr", 0.8003, 0.9037, 0.5544], ["N", 0.0287, 0.6303, 0.6798], ["O", 0.5409, 0.2088, 0.0592], ["N", 0.8007, 0.7388, 0.7027], ["Zr", 0.394, 0.6471, 0.8092], ["Zr", 0.4455, 0.6338, 0.1541], ["O", 0.4613, 0.9547, 0.3632], ["La", 0.3725, 0.8338, 0.5376], ["Zr", 0.6396, 0.5486, 0.968], ["N", 0.5784, 0.7561, 0.8434], ["O", 0.1959, 0.9743, 0.5799], ["O", 0.6374, 0.8154, 0.4695], ["N", 0.6191, 0.1208, 0.504], ["Zr", 0.9226, 0.6411, 0.8297], ["La", 0.1534, 0.6655, 0.0569], ["O", 0.8042, 0.5543, 0.0824], ["O", 0.806, 0.9693, 0.3848], ["Zr", 0.502, 0.8391, 0.9975], ["La", 0.0039, 0.9882, 0.9915], ["La", 0.1758, 0.346, 0.8954], ["O", 0.8226, 0.0294, 0.9014], ["Zr", 0.9865, 0.3213, 0.441], ["O", 0.2644, 0.3378, 0.1175], ["La", 0.2777, 0.0249, 0.8053], ["La", 0.8861, 0.3672, 0.9671], ["O", 0.1831, 0.7357, 0.5029], ["Zr", 0.9071, 0.5215, 0.236], ["O", 0.18, 0.214, 0.7199], ["N", 0.3168, 0.1225, 0.2383], ["Zr", 0.7969, 0.7671, 0.1031], ["O", 0.7353, 0.5036, 0.3048], ["O", 0.9772, 0.6822, 0.1948], ["O", 0.6144, 0.6921, 0.0757], ["O", 0.5467, 0.2785, 0.6863], ["Zr", 0.201, 0.1048, 0.4093], ["Zr", 0.9996, 0.1746, 0.6777], ["O", 0.7244, 0.751, 0.2732], ["O", 0.2761, 0.594, 0.2018], ["N", 0.9944, 0.3842, 0.1552], ["O", 0.2652, 0.4663, 0.5168], ["O", 0.7785, 0.5348, 0.8373], ["Zr", 0.3649, 0.1734, 0.0606], ["O", 0.4826, 0.6009, 0.3374], ["Zr", 0.7424, 0.8634, 0.841], ["Zr", 0.6461, 0.6333, 0.3955], ["N", 0.3708, 0.6877, 0.9889], ["N", 0.7132, 0.555, 0.5467], ["O", 0.6148, 0.1335, 0.8503], ["O", 0.0362, 0.0975, 0.2697], ["N", 0.3638, 0.2459, 0.8839], ["O", 0.8175, 0.1786, 0.1053], ["O", 0.9382, 0.9995, 0.6323], ["O", 0.0387, 0.5301, 0.9242], ["O", 0.5233, 0.4793, 0.1015], ["Zr", 0.8987, 0.6237, 0.5539], ["O", 0.4715, 0.8238, 0.1864], ["La", 0.3397, 0.3233, 0.6435], ["La", 0.6559, 0.3378, 0.1935], ["O", 0.987, 0.2433, 0.8435], ["Zr", 0.1194, 0.2481, 0.1764], ["N", 0.3795, 0.9885, 0.0175], ["Zr", 0.319, 0.9382, 0.2011], ["O", 0.701, 0.9616, 0.6941], ["O", 0.6447, 0.0814, 0.247], ["O", 0.1593, 0.2958, 0.3476], ["Zr", 0.4924, 0.1407, 0.3784], ["O", 0.4789, 0.6625, 0.6349], ["O", 0.2743, 0.499, 0.7625], ["Zr", 0.085, 0.855, 0.6388], ["O", 0.9673, 0.5126, 0.4155], ["O", 0.8858, 0.9215, 0.1645], ["N", 0.5326, 0.4978, 0.824], ["O", 0.1608, 0.8638, 0.1284], ["N", 0.6741, 0.907, 0.0274], ["N", 0.9054, 0.3127, 0.5988], ["La", 0.7045, 0.3276, 0.5214], ["O", 0.1483, 0.1532, 0.0215], ["N", 0.2651, 0.7559, 0.7209], ["Zr", 0.5759, 0.0889, 0.6728], ["O", 0.6825, 0.3621, 0.9753], ["O", 0.4286, 0.9963, 0.6729], ["Zr", 0.1981, 0.6037, 0.6237], ["O", 0.0699, 0.1692, 0.5086], ["O", 0.0929, 0.9349, 0.8087], ["Zr", 0.848, 0.1046, 0.2707], ["O", 0.2191, 0.9305, 0.3527]]}, "run_times": ["r²SCAN and HSE06 on the channel in our DFT code, 2 runs (3 to 12 atoms): 8 to 30 s each on 16 vCPUs (AMD EPYC, Intel Xeon).", "melt, quench and vibrations of the glass with PET-MAD, 6 runs (97 atoms): 1,765 to 2,330 s each on 4 vCPUs (AMD EPYC).", "r²SCAN relaxation of the glass in our DFT code, 6 runs (97 atoms): 179 to 598 s each on 16 vCPUs (AMD EPYC).", "levels of the glass in our DFT code, once with HSE06 and twice with dielectric-dependent PBE0, 6 runs (97 atoms): 242 to 508 s each on 16 vCPUs (AMD EPYC, Intel Xeon).", "melt and quench of the film with PET-MAD, 16 runs (116 atoms): 1,036 to 2,234 s each on 4 vCPUs (AMD EPYC, Intel Xeon).", "relaxation of the sheet on the film with PET-MAD and D3, 16 runs (152 atoms): 264 to 747 s each on 4 vCPUs (AMD EPYC, Intel Xeon).", "r²SCAN+rVV10 relaxation of the stack in our DFT code, 16 runs (152 atoms): 82 to 581 s each on 16 vCPUs (AMD EPYC, Intel Xeon)."]}